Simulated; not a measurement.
{"formula": "NaTl2CaBr5", "space_group": "Cmc2_1", "property": "orbital make-up of the electronic states", "method": {"name": "r²SCAN+rVV10, with Löwdin's projections of the states", "program": "our DFT code", "known_error": "In our tests on 61 crystals, our DFT code and VASP agreed within 0.05 eV on a centre and 1 point on a share nine times in ten, but another choice of orbitals often changes a share by 10 to 60% of itself, and typically moves a centre by 0.1 eV, or by 0.3 for an early metal's d and 0.7 for a metal's p."}, "notes": ["Our DFT code projects the states on free atoms' orbitals, made orthogonal by Löwdin's method, and our own script averages over energy, so counts and shares are approximate.", "A shell's centre is the mean energy of the middle 80% of its filled states, over all its element's atoms, and its marks are the means around their 10% and 90% points. Its count includes its share of the bonds, so a formally empty shell has one too.", "Energies are from the valence-band top, and states are counted down to −17 eV. A shell may have gaps between its marks, so its centre is a mean and needn't be a level. Weight in a distant band can pull a mark far out, and the centre too.", "The shares of the highest filled and the lowest empty state are means over any states that are degenerate with them. Those within 0.3 eV can differ, since a flatter band nearby can outweigh that state.", "The rest of the states lies in shells that aren't named, such as most elements' outer s, or in no orbital, as between the atoms. Most metals' empty p shells aren't projected on, so their neighbours' counts and shares take in part of that weight.", "The empty d shell of Ca is projected on for the shares, and not for the counts.", "The d shell of Ca is wide enough to take in part of the neighbours' states, so its weight in the filled states can be too high.", "These states are calculated without spin–orbit coupling, which would split Br 4p and Tl 6p.", "The remaining notes are on the crystal's structure and ground state.", "Without spin–orbit coupling, the gap in r²SCAN+rVV10 of a halide of Tl or Pb is typically about 10% too narrow.", "With spin–orbit coupling a gap in r²SCAN+rVV10 is usually too narrow, so it needn't be nearer the real one than the gap without."], "structure": {"cell": {"a": 4.333, "b": 18.607, "c": 14.251}, "sites": [["Na", "4a", 0, 0.0287, 0], ["Tl", "4a", 0, 0.3653, 0.1573], ["Tl", "4a", 0, 0.4039, 0.78], ["Ca", "4a", 0, 0.2848, 0.4388], ["Br", "4a", 0, 0.0085, 0.6853], ["Br", "4a", 0, 0.131, 0.4608], ["Br", "4a", 0, 0.1888, 0.0719], ["Br", "4a", 0, 0.2269, 0.801], ["Br", "4a", 0, 0.4349, 0.3912]], "relaxed_in": "r²SCAN+rVV10", "starting_structure": "a calculated one from the Alexandria database"}, "values": {"filled_shells": {"Tl 6s": {"electrons_per_atom": 2.0, "centre_eV": -3.52, "lower_mark_eV": -4.7, "upper_mark_eV": -0.5}, "Tl 6p": {"electrons_per_atom": 0.8, "centre_eV": null, "lower_mark_eV": null, "upper_mark_eV": -1.2}, "Br 4p": {"electrons_per_atom": 5.6, "centre_eV": -1.76, "lower_mark_eV": -2.9, "upper_mark_eV": -0.8}}, "shares_within_0.3_eV_of_the_valence_band_top_percent": {"Br 4p": 67, "Tl 6s": 28, "Tl 6p": 2, "Ca 3d": 1, "the rest": 1}, "shares_within_0.3_eV_of_the_conduction_band_bottom_percent": {"Tl 6p": 80, "Br 4p": 6, "Ca 3d": 2, "Tl 6s": 1, "the rest": 12}, "shares_of_the_highest_filled_state_percent": {"Br 4p": 64, "Tl 6s": 33, "Tl 6p": 1, "Ca 3d": 1, "the rest": 1}, "shares_of_the_lowest_empty_state_percent": {"Tl 6p": 81, "Br 4p": 5, "Ca 3d": 2, "the rest": 12}}, "ground_state": {"method": "r²SCAN+rVV10", "program": "our DFT code", "energy_above_hull_meV_per_atom": 36, "magnetic_order": "none"}, "notes_on_the_results": {"notes": ["Part of Tl 6p lies far down, among the s bands, which pull its lower mark down to −14.0 eV, and can pull its centre too, which comes out at −4.06 eV, so neither is given as a value."]}, "run_times": {"this_property": ["Our DFT code, r²SCAN+rVV10 single point with density of states, 2 runs (18 atoms, 108 k-points, 676-point k-mesh for the density of states): 1.8 to 2.0 min each on 16 vCPUs.", "Of these, the runs added for the analysis of the shells (methods run: r²SCAN+rVV10) used 33 vCPU-minutes.", "Of these, the runs added for the analysis of the band edges (methods run: r²SCAN+rVV10) used 29 vCPU-minutes.", "A calculation may also rest on runs that weren't added for it."]}}